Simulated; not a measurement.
{"series": "Binding of C₃H₄N₂, to give Pb(II) with n × imidazole, at a net charge of +2", "what_changes": "the number of ligands, n", "about": "These values are gathered from the members' own records, and the series may have further members that aren't given here. A pair of members is compared in the methods that have both. The methods disagree on it if two put it in opposite orders, each by more than any stated margin, and it's otherwise too close to tell if one is within that margin. Signs are counted likewise. A percentage is null where the mean size is within the margin. Agreement between methods doesn't show that they're right.", "quantities": [{"quantity": "log₁₀ K of binding, with 12 outer waters", "methods_and_checks": ["Single points in def2-TZVPD and SMD water, with any CCSD(T) in a local approximation (DLPNO) and near its basis limit, on B3LYP-D4's structures and vibrations of the lowest forms that a learned potential proposed, at 25 °C. Any CCSD(T) has ωB97M-V's outer waters. All methods share their arrangements, which scatter by about 6 kJ/mol a solute, so small differences between members may be chance. Against 553 binding constants that were measured, or follow from measured constants, ωB97M-V's values with 12 outer waters were 2.5 powers of ten off on average (50% of their mean size), with a mean error of +1.8. The other methods' average misses were: PBE0-D3(BJ) 3.3, r²SCAN-D4 2.9, CCSD(T) 2.5 (on 131). Between like-charged cases that differ only in the ion or the ligand, the 2741 changes were off by 67% of their measured mean size, and 92% of the 1754 of a power of ten or more had the right sign. Within one oxidation state, the 2708 changes were off by 67% of their measured mean size, and 92% of the 1736 of a power of ten or more had the right sign. The check of ωB97M-V, whose marks were 2 powers of ten, 50% and 85%, was missed."], "members": [{"member": "n = 1", "note": "[Pb(H₂O)₆]²⁺ + C₃H₄N₂ ⇌ [Pb(C₃H₄N₂)(H₂O)₃]²⁺ + 3 H₂O.", "ωB97M-V": 3.4, "PBE0-D3(BJ)": 3.0, "r²SCAN-D4": 2.7}, {"member": "n = 2", "note": "[Pb(C₃H₄N₂)(H₂O)₃]²⁺ + C₃H₄N₂ ⇌ [Pb(C₃H₄N₂)₂(H₂O)₂]²⁺ + H₂O.", "ωB97M-V": 0.5, "PBE0-D3(BJ)": 0.7, "r²SCAN-D4": -0.1, "CCSD(T)": 0.9}], "agreement": {"margin": 0.5, "all methods": {"on_each_member's_sign": {"agree": 1, "disagree": 0, "too_close_to_tell": 1}, "on_each_pair's_order": {"agree": 1, "disagree": 0}}, "PBE0-D3(BJ) against ωB97M-V": {"on_each_member's_sign": {"agree": 1, "disagree": 0, "too_close_to_tell": 1}, "on_each_pair's_order": {"agree": 1, "disagree": 0}, "mean_difference": -0.1, "mean_absolute_difference_as_percent_of_the_mean_size": 15.4, "mean_absolute_difference_in_changes_between_members_as_percent_of_their_mean_size": 20.7}, "r²SCAN-D4 against ωB97M-V": {"on_each_member's_sign": {"agree": 1, "disagree": 0, "too_close_to_tell": 1}, "on_each_pair's_order": {"agree": 1, "disagree": 0}, "mean_difference": -0.65, "mean_absolute_difference_as_percent_of_the_mean_size": 33.3, "mean_absolute_difference_in_changes_between_members_as_percent_of_their_mean_size": 3.4}}}, {"quantity": "log₁₀ K of binding, with no outer waters", "methods_and_checks": ["Single points in def2-TZVPD and SMD water, with any CCSD(T) in a local approximation (DLPNO) and near its basis limit, on B3LYP-D4's structures and vibrations of the lowest forms that a learned potential proposed, at 25 °C. Each species' form was chosen by ωB97M-V, allowing for outer waters, and so needn't be its lowest without them, or in another method. Against 553 binding constants that were measured, or follow from measured constants, ωB97M-V's values with no outer waters were 9.3 powers of ten off on average (185% of their mean size), with a mean error of +9.3. The other methods' average misses were: PBE0-D3(BJ) 10.0, r²SCAN-D4 10.1, LC-ωPBE-D3(BJ) 10.4, CCSD(T) 9.1 (on 188). Between like-charged cases that differ only in the ion or the ligand, the 2741 changes were off by 121% of their measured mean size, and 93% of the 1754 of a power of ten or more had the right sign. Within one oxidation state, the 2708 changes were off by 120% of their measured mean size, and 93% of the 1736 of a power of ten or more had the right sign. The check of ωB97M-V, whose marks were 2 powers of ten, 50% and 85%, was missed."], "members": [{"member": "n = 1", "note": "[Pb(H₂O)₆]²⁺ + C₃H₄N₂ ⇌ [Pb(C₃H₄N₂)(H₂O)₃]²⁺ + 3 H₂O.", "ωB97M-V": 3.3, "PBE0-D3(BJ)": 4.2, "r²SCAN-D4": 2.5, "LC-ωPBE-D3(BJ)": 5.5, "CCSD(T)": 4.6}, {"member": "n = 2", "note": "[Pb(C₃H₄N₂)(H₂O)₃]²⁺ + C₃H₄N₂ ⇌ [Pb(C₃H₄N₂)₂(H₂O)₂]²⁺ + H₂O.", "ωB97M-V": 1.1, "PBE0-D3(BJ)": 1.7, "r²SCAN-D4": 1.2, "LC-ωPBE-D3(BJ)": 2.3, "CCSD(T)": 1.5}], "agreement": {"margin": 0.5, "all methods": {"on_each_member's_sign": {"agree": 2, "disagree": 0}, "on_each_pair's_order": {"agree": 1, "disagree": 0}}, "PBE0-D3(BJ) against ωB97M-V": {"on_each_member's_sign": {"agree": 2, "disagree": 0}, "on_each_pair's_order": {"agree": 1, "disagree": 0}, "mean_difference": 0.75, "mean_absolute_difference_as_percent_of_the_mean_size": 34.1, "mean_absolute_difference_in_changes_between_members_as_percent_of_their_mean_size": 13.6}, "r²SCAN-D4 against ωB97M-V": {"on_each_member's_sign": {"agree": 2, "disagree": 0}, "on_each_pair's_order": {"agree": 1, "disagree": 0}, "mean_difference": -0.35, "mean_absolute_difference_as_percent_of_the_mean_size": 20.5, "mean_absolute_difference_in_changes_between_members_as_percent_of_their_mean_size": 40.9}, "LC-ωPBE-D3(BJ) against ωB97M-V": {"on_each_member's_sign": {"agree": 2, "disagree": 0}, "on_each_pair's_order": {"agree": 1, "disagree": 0}, "mean_difference": 1.7, "mean_absolute_difference_as_percent_of_the_mean_size": 77.3, "mean_absolute_difference_in_changes_between_members_as_percent_of_their_mean_size": 45.5}, "CCSD(T) against ωB97M-V": {"on_each_member's_sign": {"agree": 2, "disagree": 0}, "on_each_pair's_order": {"agree": 1, "disagree": 0}, "mean_difference": 0.85, "mean_absolute_difference_as_percent_of_the_mean_size": 38.6, "mean_absolute_difference_in_changes_between_members_as_percent_of_their_mean_size": 40.9}}}, {"quantity": "the product's shortest bond from the centre to that ligand, in Å", "methods_and_checks": ["B3LYP-D4 in C-PCM water, with no outer waters. Each species' form was chosen by ωB97M-V, allowing for outer waters, and so needn't be its lowest without them, or in another method."], "members": [{"member": "n = 1", "note": "In [Pb(C₃H₄N₂)(H₂O)₃]²⁺.", "B3LYP-D4": 2.414}, {"member": "n = 2", "note": "In [Pb(C₃H₄N₂)₂(H₂O)₂]²⁺.", "B3LYP-D4": 2.419}]}]}